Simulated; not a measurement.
{"formula": "Hf2Al3C4", "space_group": "P6_3/mmc", "property": "phonon-limited electrical resistivity", "method": {"name": "An attempt at harmonic phonons and their coupling to the electrons by linear response in PBEsol, with spin–orbit coupling", "program": "dft", "known_error": "In our tests on 16 heavy metals it gave 0.6 to 1.3 times the measured resistivities, and typically 0.85 times."}, "notes": ["The second relaxation has no spin–orbit coupling.", "It's in PBEsol since we don't run r²SCAN's linear response with spin–orbit coupling."], "structure": {"cell": {"a": 3.324, "c": 22.055}, "sites": [["Hf", "4f", "1/3", "2/3", 0.5578], ["Al", "2c", "1/3", "2/3", 0.25], ["Al", "4e", 0, 0, 0.1588], ["C", "2a", 0, 0, 0], ["C", "2b", 0, 0, 0.25], ["C", "4f", "1/3", "2/3", 0.1273]], "relaxed_in": "r²SCAN", "starting_structure": "a calculated one from the Materials Project"}, "values": {"resistivity_300K_microohm_cm": null}, "ground_state": {"method": "r²SCAN", "program": "dft", "energy_above_hull_meV_per_atom": 0, "magnetic_order": "none"}, "notes_on_the_results": {"notes": ["No value is given. In PBEsol it has an imaginary harmonic phonon, of 5.7i meV at q = (0.25, 0.25, 0) in the reciprocal axes of the cell that is given. The crystal may distort, or be held by its atoms' own motion, or the functional may be wrong. In that phonon, Al has 81% of the atoms' mean square displacement and C 18%. That displacement is 85% along c and 15% in the plane of a and b. Of the mean square motion between Al and its nearest neighbours (C), 1% is along the bonds and the rest across them. For the linear response, the crystal was first relaxed again in PBEsol, where its volume is 0.9% smaller."]}, "run_times": {"this_property": ["PBEsol single point (18 atoms, 49 k-points): 8 s on 4 vCPUs (Intel Xeon Platinum 8259CL).", "PBEsol single point (18 atoms, 675 k-points): 4 s on 16 vCPUs (AMD EPYC).", "PBEsol relaxation (18 atoms, 242 k-points, 6 steps): 12 s on 4 vCPUs (AMD EPYC 9R45).", "PBEsol+SOC DFPT electron–phonon coupling with its ground state, Boltzmann resistivity and Eliashberg equations, stopped early after an imaginary phonon (18 atoms, 432 k-points, 16-point q-mesh): 46 min on 60 vCPUs (Intel Xeon).", "Together these used 46 vCPU-hours."]}}